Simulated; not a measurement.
{"formula": "HfTaPt4", "space_group": "C2/m", "property": "electric field gradients and quadrupole couplings", "method": {"name": "r²SCAN", "program": "dft", "known_error": "These runs use's own PAW data, which differ from the ground state's."}, "notes": ["The gradients are for atoms at rest. Vzz is the tensor's principal value of largest size. A coupling is the size of eQVzz/h, for the isotope's tabulated quadrupole moment Q (Stone, IAEA, INDC(NDS)-0833, 2021). A site's number counts its element's sites in the structure's order.", "Spin–orbit coupling is left out, which can move the gradients at and beside Hf, Ta and Pt. In our tests it moved some heavy elements' by next to nothing, and Bi's in Bi₂Se₃ by over half."], "caution": "Some of these results are doubtful; see the notes after them.", "values": {"sites": {"Hf": {"Vzz_1e21_V_per_m2": -2.55, "asymmetry": 0.07, "isotope": "177Hf", "quadrupole_coupling_size_MHz": 208, "highest_NQR_line_MHz": 44.5}, "Ta": {"Vzz_1e21_V_per_m2": 2.61, "asymmetry": 0.49, "isotope": "181Ta", "quadrupole_coupling_size_MHz": 200, "highest_NQR_line_MHz": 41.8}, "Pt1": {"Vzz_1e21_V_per_m2": -26.8, "asymmetry": 0.07, "Vzz_axis": "along its bonds to Hf and Pt"}, "Pt2": {"Vzz_1e21_V_per_m2": -23.8, "asymmetry": 0.03, "Vzz_axis": "along its bonds to Pt and Ta"}}}, "structure": {"cell": {"a": 9.216, "b": 3.416, "c": 6.831, "beta": 111.7}, "sites": [["Hf", "2a", 0, 0, 0], ["Ta", "2c", 0, 0, 0.5], ["Pt", "4i", 0.3383, 0, 0.179], ["Pt", "4i", 0.3415, 0, 0.6619]], "relaxed_in": "r²SCAN", "starting_structure": "a calculated one from the Alexandria database"}, "ground_state": {"method": "r²SCAN", "program": "dft", "energy_above_hull_meV_per_atom": 16, "magnetic_order": "none"}, "notes_on_the_results": {"notes": ["By Löwdin's projections in the DFT code, Pt1's d orbitals hold 8.98 electrons, and dxy + dx²−y² − (dxz + dyz)/2 − dz² is −0.01, with z along the axis of Vzz; Pt2's d orbitals hold 8.96 electrons, and dxy + dx²−y² − (dxz + dyz)/2 − dz² is +0.01, with z along the axis of Vzz. These counts move charge from anions to cations, so they compare only between sites with like neighbours, and to about 0.03 electron. A positive imbalance makes Vzz more positive, but uneven p orbitals, which aren't counted, often outweigh it.", "The gradient at Pt1 and Pt2 is what is left of large parts that cancel.", "At Hf and Ta, a coarser mesh of k-points may change the gradient by up to a quarter, or by 0.04 × 10²¹ V/m² where it is small.", "We haven't compared a gradient at Pt1 and Pt2 with measurement, so the known error doesn't cover it."]}, "run_times": {"this_property": ["r²SCAN single point with electric field gradients (6 atoms, 3,888 k-points): 85 s on 16 vCPUs (Intel Xeon).", "r²SCAN single point with electric field gradients on a coarser k-mesh as a check (6 atoms, 1,920 k-points): 74 s on 4 vCPUs (Intel Xeon).", "r²SCAN single point (6 atoms, 972 k-points): 47 s on 4 vCPUs (AMD EPYC).", "Together these used 31 vCPU-minutes."]}}